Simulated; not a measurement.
{"formula": "Ti2V2Rh", "space_group": "I4/mmm", "property": "optical response and colour of a metal", "method": {"name": "r²SCAN", "program": "dft", "known_error": "In our tests on 21 metals, its reflectance near 633 nm missed the measured one by 4 percentage points in the median, but by 19 to 28 in copper, TiN and AuAl₂, and in an earlier test by 38 in VN."}, "notes": ["The spectrum is that of independent particles, without local fields or spin–orbit coupling. The free electrons' damping isn't calculated, but taken as 0.1 eV. The transitions between bands are smeared by 0.1 eV, and their lifetimes, which would smooth peaks and dips, are left out.", "A reflectance is a flat surface's at normal incidence, and the colour is that of its mirror reflection in daylight. They and ε are means over polarisations. The film is free-standing and has that mean ε, and the sunlight is AM1.5G. The sphere is far smaller than the wavelength, and a value for a range is a mean over photon energy. The dip is the lowest clear local minimum from 390 to 750 nm, and its place is only rough.", "These are the figures of the magnetic order that is given, and can change much with that order. The plasma energy and colour can be far off if the moments are false. Its magnetic order, with its orbitals, has less symmetry than the structure, and so adds to any difference between polarisations. Domains, or warmth, would average that part out.", "The lowest plasmon is taken as the first energy at which ε₁ rises through zero with an ε₂ under 2, or under 5 if that zero is sharp. The strongest peak of energy loss can lie far higher. Over 8 eV ε₁ often grazes zero, so the plasmon can be many eV wide, and another zero could have counted. Its energy hasn't been tested against measurement."], "caution": "The crystal's structure or ground state is in some doubt; see the notes after the results.", "values": {"unscreened_plasma_energy_of_free_electrons_eV": 3.32, "polarisation_of_plasmon_and_onset": "across c", "lowest_plasmon_eV": 10.0, "interband_onset_eV": null, "reflectance_percent": {"450 nm": 51, "550 nm": 56, "633 nm": 61, "650 nm": 62}, "permittivity_at_633_nm": {"ε1": -3.9, "ε2": 27}, "dip_in_reflectance": {"wavelength_nm": 400, "reflectance_percent": 50}, "interband_ε2": {"0.5 eV": 91, "0.75 eV": 69, "1 eV": 57, "1.25 eV": 41, "1.5 eV": 33, "2 eV": 25, "3 eV": 18, "5 eV": 9.4}, "plasmonic_quality_−ε1/ε2_at_633_nm": 0.15, "colour_CIELAB": {"L*": 80, "a*": 2, "b*": 5, "C*": 5}, "sunlight_absorbed_by_an_opaque_piece_percent": 38, "daylight_through_a_10_nm_film_percent": 20, "width_of_hyperbolic_range_eV": null, "absorption_of_a_small_sphere_in_water_um2_per_um3": {"400 to 700 nm": 12, "700 to 1350 nm": 3.8}, "mean_interband_ε2_from_800_to_2500_nm": 55}, "structure": {"cell": {"a": 3.074, "c": 15.405}, "sites": [["Ti", "4e", 0, 0, 0.3978], ["V", "4e", 0, 0, 0.206], ["Rh", "2a", 0, 0, 0]], "relaxed_in": "r²SCAN", "starting_structure": "a calculated one from the Alexandria database"}, "ground_state": {"method": "r²SCAN", "program": "dft", "energy_above_hull_meV_per_atom": 0, "magnetic_order": "antiferromagnetic"}, "notes_on_the_results": {"notes": ["The free electrons' plasma energy is 3.32 eV (3.8 across c and 2.1 along c). The plasmon is given for light polarised across c, where the crystal conducts best. That polarisation's ε₁ first rises through zero at 2.48 eV, but with an ε₂ of 18 that is too damped to count as a plasmon. The lowest zero that is sharp, or has little loss, is the plasmon at 10.00 eV.", "For light polarised across c, the ε₂ of the transitions between bands is already over 1 at 0.3 eV, the lowest energy that is looked at, so no onset is given. A clear window, in which it stays under 1 just above the plasmon, is looked for only where the plasmon lies under 5 eV.", "At 633 nm, depending on the polarisation, it reflects 62% across c and 59% along c, a contrast of 4 points by the unrounded values.", "The absorption of a small sphere of it in water has no strong, clear peak between 0.5 and 5 eV, but rises to 38 μm² per μm³ by 5 eV. The sphere's plasmon needs ε₁ near −3.5 and a small ε₂.", "From 1.20 eV to 1.91 eV, ε₁ is negative for one polarisation and positive for another, and that is the widest of several such stretches. But to count as hyperbolic it has to be larger in size than ε₂ in both, and no such range is 0.05 eV wide. Within that stretch it comes nearest at 1.52 eV, where ε is −5.4 + 33i across c and 5.8 + 34i along c.", "The order of its spins splits polarisations that the structure makes alike, so its contrast between polarisations and any hyperbolic range may owe something to that order, and aren't given as values.", "The remaining notes are on the crystal's structure and ground state.", "DFT often gives a metal weak moments that the real one lacks, so this one's may not be real.", "In its magnetic order, a distortion strains the crystal by up to 0.7%, which is averaged out in the structure that is given."]}, "run_times": {"this_property": ["r²SCAN single point with independent-particle optics (10 atoms, 800 k-points, 95 empty bands, spin-polarised): 47 min on 16 vCPUs (AMD EPYC)."]}}